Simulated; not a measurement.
{"formula": "V", "space_group": "P6_3/mmc", "property": "Bader charges", "method": {"name": "r²SCAN, with Bader's analysis of the density", "program": "our DFT code", "known_error": "In our tests on over 100 crystals, our DFT code's and VASP's mean charges of an element differed by 0.01 e in the median, and by about 0.3 e at most, in perchlorates, where our DFT code's match a calculation with all the electrons."}, "notes": ["Sites are numbered by element in the order of the structure's list, and are given only where an element's atoms differ by 0.05 e or more.", "A Bader charge is not an oxidation state: in a salt it's usually smaller, and in an alloy it also counts how the atoms share the space.", "Our own script averages the atoms' charges, and gives any maximum of the density on a bond between two like atoms of a non-metal or metalloid to those atoms.", "Electrons between the atoms, as in an electride, count as an atom's unless the density has a maximum there."], "structure": {"cell": {"a": 4.929, "c": 7.74}, "sites": [["V", "2a", 0, 0, 0], ["V", "4f", "1/3", "2/3", 0.0623], ["V", "6h", 0.8284, 0.6568, 0.25]], "relaxed_in": "r²SCAN", "starting_structure": "a calculated one from the Alexandria database"}, "values": {"mean_charges_e": {"V": 0.0}, "charges_of_unlike_sites_e": {"V1": -0.35, "V2": 0.54, "V3": -0.24}, "mean_basin_volumes_Å3": {"V": 13.6}}, "ground_state": {"method": "r²SCAN", "program": "our DFT code", "energy_above_hull_meV_per_atom": 96, "magnetic_order": "none"}, "notes_on_the_results": {"notes": ["The remaining notes are on the crystal's structure and ground state.", "The crystal lies 96 meV per atom above another structure of this formula, a measured one (COD 4302557) in space group Im-3m."]}, "run_times": {"this_property": ["Our DFT code, r²SCAN single point with Bader charges (12 atoms, 700 k-points): 53 s on 4 vCPUs (Intel Xeon)."]}}